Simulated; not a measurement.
{"formula": "Ca2SnS4", "space_group": "Cmmm", "property": "spin–orbit splittings at the band edges", "method": {"name": "r²SCAN with spin–orbit coupling", "program": "dft", "known_error": "In our tests on 11 semiconductors with no atom heavier than tellurium, r²SCAN's split-off energies were typically 5% under the measured ones (in Carrier and Wei, arXiv:cond-mat/0403409), while its gaps are usually too narrow, and its spin splittings have had only one test against measurement (Sakano et al., arXiv:1205.3005)."}, "notes": ["The bands, and so the gap, were made self-consistent with spin–orbit coupling, with no atom moved.", "The crystal has an inversion, which with time reversal keeps every level twofold, so no band's spins are split.", "The remaining notes are on the crystal's structure and ground state.", "The gap in r²SCAN+rVV10 is typically 20 to 30% too narrow, by our tests."], "caution": "The crystal's structure or ground state is in some doubt; see the notes after the results.", "structure": {"cell": {"a": 8.091, "b": 11.235, "c": 3.836}, "sites": [["Ca", "4e", 0.25, 0.25, 0], ["Sn", "2c", 0.5, 0, 0.5], ["S", "4g", 0.2807, 0, 0], ["S", "4j", 0, 0.2699, 0.5]], "relaxed_in": "r²SCAN+rVV10", "starting_structure": "a calculated one from the Materials Project"}, "values": {"r²SCAN_gap_without_the_coupling_eV": 1.48, "r²SCAN_gap_with_the_coupling_eV": 1.48, "valence_top_at": "Γ", "conduction_bottom_at": "Γ", "valence_spin_splitting_meV": 0, "valence_spin_splitting_coefficient_α_eV_Å": 0, "conduction_spin_splitting_meV": 0, "conduction_spin_splitting_coefficient_α_eV_Å": 0}, "measured": ["Measured on Ca2SnS4 (orthorhombic): band gap 2.32 eV."], "ground_state": {"method": "r²SCAN+rVV10", "program": "dft", "energy_above_hull_meV_per_atom": 31, "magnetic_order": "none"}, "notes_on_the_results": {"notes": ["Without the coupling, neither edge is a threefold level that lies clear of the other bands, so no split-off energy is given.", "The remaining notes are on the crystal's structure and ground state.", "Another structure of this formula, one from the Materials Project in space group Pbam, lies 13 meV per atom below the crystal.", "Another structure of this formula, one from the Materials Project in space group Pnma, lies 9 meV per atom below the crystal."]}, "run_times": {"this_property": ["r²SCAN single point, 2 runs (7 atoms): 6 s (54 k-points) and 10 s (240 k-points) on 4 vCPUs (AMD EPYC).", "r²SCAN single point with band energies, 2 runs (7 atoms, 54 k-points): 6 s (bands at 4 k-points) and 13 s (bands at 85 k-points) on 4 vCPUs (AMD EPYC).", "r²SCAN+SOC single point with band energies (7 atoms, 54 k-points, with a search for the band edges over many further k-points): 8 s on 16 vCPUs (AMD EPYC).", "Together these used 4.5 vCPU-minutes."]}}